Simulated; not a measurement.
{"formula": "Pd5Pt4Zn", "space_group": "Pmmm", "property": "magnetic ground state among collinear orders", "method": {"name": "r²SCAN", "program": "dft", "known_error": "On metals with no moment on V to Ni or in an f shell in our tests, it told rightly whether a magnet has a net moment or is an antiferromagnet in 4 of 7, gave moments to 7 of 18 that have no magnetic order, and made weak magnets' moments several times too large. Its competing phases and elements may have used any of our builds. Put on one zero, their energies agreed within 0.13 meV per atom in nine of ten, but about one magnetic run in fifty ended in another state."}, "notes": ["The moments are spins alone, and a site's is that within a sphere whose radius is about 0.4 of its atom's shortest bond.", "A label such as Pd1 counts that element's sites, in the structure's order.", "The values leave out spin–orbit coupling."], "caution": "Some of these results are doubtful; see the notes after them.", "structure": {"cell": {"a": 2.768, "b": 3.877, "c": 13.877}, "sites": [["Pd", "1a", 0, 0, 0], ["Pd", "2q", 0, 0, 0.2023], ["Pd", "2q", 0, 0, 0.4038], ["Pt", "2t", 0.5, 0.5, 0.1003], ["Pt", "2t", 0.5, 0.5, 0.3029], ["Zn", "1h", 0.5, 0.5, 0.5]], "relaxed_in": "r²SCAN", "starting_structure": "a calculated one from the Alexandria database"}, "values": {"magnetic_order": "ferromagnetic", "kind_of_order_is_decided_in_this_method": false, "net_moment_μB_per_formula_unit": 1.07, "magnetisation_T": 0.084, "site_moments_μB": {"Pd1": 0.15, "Pd2": 0.13, "Pd3": 0.07, "Pt1": 0.17, "Pt2": 0.11}, "spin_polarisation_at_fermi_level_percent": -13, "list_of_orders": [{"order": "parallel spins", "energy_meV_per_magnetic_atom": 0}, {"order": "no moments", "energy_meV_per_magnetic_atom": 0.8}]}, "ground_state": {"method": "r²SCAN", "program": "dft", "energy_above_hull_meV_per_atom": 35}, "notes_on_the_results": {"notes": ["By their coarse meshes of k-points, the list's energies can be several meV off.", "The polarisation is averaged over about 0.1 eV, and is negative since it favours the minority spin.", "The magnetic order is undecided, since the lowest states are too close to rank with confidence. One of them has no moments, and the values are for another. DFT often gives a metal weak moments that the real one lacks, so this one's may not be real.", "No state is clearly lower than this one, of those found from 18 collinear starts. The list's distances and energies, per magnetic atom, are from rougher runs with fewer k-points, on the structure relaxed from parallel spins. With the full k-points, and relaxed only where that promised a gain, the best other state lies 0.5 meV per magnetic atom higher. One rougher run, whose opposed spins are slight within the atomic spheres, ended 0.7 meV per magnetic atom above parallel spins, and isn't counted among the other states. The atoms that count as magnetic here are 3/5 of the Pd and all of the Pt.", "Its states at the Fermi level have no value with spin–orbit coupling, since the ground state and the further runs with it and without it don't all have the same net moment, which may or may not be the coupling's doing."]}}